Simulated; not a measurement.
{"series": "a molecule that passivates one dangling bond and frees an H atom (at H114, a dangling bond on Si, backed by three Si) in a stack of HfSiO₄ on Si(001), by the molecule", "what_changes": "the molecule", "about": "These values are gathered from the members' own records, and the series may have further members that aren't given here. A pair of members is compared in the methods that have both. The methods disagree on it if two put it in opposite orders, each by more than any stated margin, and it's otherwise too close to tell if one is within that margin. Signs are counted likewise. A percentage is null where the mean size is within the margin. Agreement between methods doesn't show that they're right.", "quantities": [{"quantity": "the barrier from the start, in eV", "methods_and_checks": ["Plane-wave PAW DFT, with waves that fade out about a cutoff of 510 eV and end at 561, the one k-point (¼, ¼, ¼) and 0.01 eV of Gaussian smearing. A learned potential proposed each route, and r²SCAN and HSE06 each relaxed its ends and its elastic band, unless a member's note says otherwise. The other hybrids are single points on HSE06's path, and the other functionals on r²SCAN's. Each member has its own lowest route, so the partner atoms can differ, as well as what the series changes. A route has a start and an end. Each is this route's own local minimum, with the reactants or the products side by side, and their lowest form can lie well under it. A site alone was relaxed once from the clean stack's structure, with no search for lower forms. Against 10 measured activation energies of H₂'s reaction with dangling bonds and of the H's loss, with zero-point terms, HSE06 was 0.35 eV off on average (16% of their size). That missed our marks, but beat predicting no change between like cases. The others' mean misses were: HISS 0.36 eV (17%), r²SCAN 0.39 eV (18%). At the Si and Ge of a channel, its barriers counted from H₂ in the gas were on average 0.33 eV too low (21%), and its energies to free an H atom 0.48 eV too high (18%). Some of the measured barriers count from H₂ dissolved in the oxide, which could move that first error by 0.1 eV (6%) either way. Those are all in Si, SiGe, SiC or SiO₂, and no other material's, passivant's or step's energy was checked."], "members": [{"member": "HF", "note": "In HSE06 and r²SCAN the H that is given off ends bonded to Hf134, and not as a free atom. In HSE06 the path from the end has to climb at least 0.75 eV out of a well past the top, which is more than its barrier. So no rate is given that way. In HSE06 the path passes a well of at least 0.75 eV, so it is more than one step, and only one of its tops was climbed. In r²SCAN the path from the end has to climb at least 0.70 eV out of a well past the top, which is more than its barrier. So no rate is given that way. In r²SCAN the path passes a well of at least 0.70 eV, so it is more than one step, and only one of its tops was climbed.", "HSE06": 1.25, "LC-ωPBE": 1.23, "r²SCAN": 1.24, "r²SCAN+rVV10": 1.28, "RPBE": 1.21}, {"member": "H₂", "note": "In HSE06 and r²SCAN the H that is given off ends bonded to Hf134, and not as a free atom. In r²SCAN another route's end, with the products placed otherwise, lies 0.87 eV under this one's, so the barrier from there is that much higher.", "HSE06": 1.07, "HISS": 1.08, "LC-ωPBE": 1.03, "r²SCAN": 1.04, "r²SCAN+rVV10": 1.04, "RPBE": 1.12}, {"member": "H₂O", "note": "In HSE06 and r²SCAN the H that is given off ends bonded to Si89, and not as a free atom. In HSE06 and r²SCAN the program warned that an end may lie above its minimum, which would make the barrier from it too low. In HSE06 the path passes a well of at least 0.31 eV, so it is more than one step, and only one of its tops was climbed. In HSE06 the path dips at least 0.31 eV under its start on that side of the top, so the barrier from that dip is higher. In HSE06 the path dips at least 0.06 eV under its end on that side of the top, so the barrier from that dip is higher. In r²SCAN the path passes a well of at least 0.46 eV, so it is more than one step, and only one of its tops was climbed. In r²SCAN the path dips at least 0.27 eV under its start on that side of the top, so the barrier from that dip is higher. In r²SCAN the path dips at least 0.46 eV under its end on that side of the top, so the barrier from that dip is higher. In r²SCAN another route's start, with the reactants placed otherwise, lies 0.89 eV under this one's, so the barrier from there is that much higher. In r²SCAN another route's end, with the products placed otherwise, lies 0.25 eV under this one's, so the barrier from there is that much higher.", "HSE06": 0.73, "HISS": 0.92, "LC-ωPBE": 1.03, "r²SCAN": 0.69, "r²SCAN+rVV10": 0.7, "RPBE": 0.47}, {"member": "H₂S", "note": "In HSE06 and r²SCAN the H that is given off ends bonded to Si90, and not as a free atom. In HSE06 and r²SCAN the program warned that an end may lie above its minimum, which would make the barrier from it too low. In HSE06 the path passes a well of at least 0.42 eV, so it is more than one step, and only one of its tops was climbed. In HSE06 the path dips at least 0.27 eV under its start on that side of the top, so the barrier from that dip is higher. In r²SCAN the path passes a well of at least 0.44 eV, so it is more than one step, and only one of its tops was climbed. In r²SCAN the path dips at least 0.33 eV under its start on that side of the top, so the barrier from that dip is higher."}]}, {"quantity": "the reverse barrier, in eV", "methods_and_checks": ["Plane-wave PAW DFT, with waves that fade out about a cutoff of 510 eV and end at 561, the one k-point (¼, ¼, ¼) and 0.01 eV of Gaussian smearing. A learned potential proposed each route, and r²SCAN and HSE06 each relaxed its ends and its elastic band, unless a member's note says otherwise. The other hybrids are single points on HSE06's path, and the other functionals on r²SCAN's. Each member has its own lowest route, so the partner atoms can differ, as well as what the series changes. A route has a start and an end. Each is this route's own local minimum, with the reactants or the products side by side, and their lowest form can lie well under it. A site alone was relaxed once from the clean stack's structure, with no search for lower forms. Against 10 measured activation energies of H₂'s reaction with dangling bonds and of the H's loss, with zero-point terms, HSE06 was 0.35 eV off on average (16% of their size). That missed our marks, but beat predicting no change between like cases. The others' mean misses were: HISS 0.36 eV (17%), r²SCAN 0.39 eV (18%). At the Si and Ge of a channel, its barriers counted from H₂ in the gas were on average 0.33 eV too low (21%), and its energies to free an H atom 0.48 eV too high (18%). Some of the measured barriers count from H₂ dissolved in the oxide, which could move that first error by 0.1 eV (6%) either way. Those are all in Si, SiGe, SiC or SiO₂, and no other material's, passivant's or step's energy was checked."], "members": [{"member": "HF", "note": "In HSE06 and r²SCAN the H that is given off ends bonded to Hf134, and not as a free atom. In HSE06 the path from the end has to climb at least 0.75 eV out of a well past the top, which is more than its barrier. So no rate is given that way. In HSE06 the path passes a well of at least 0.75 eV, so it is more than one step, and only one of its tops was climbed. In r²SCAN the path from the end has to climb at least 0.70 eV out of a well past the top, which is more than its barrier. So no rate is given that way. In r²SCAN the path passes a well of at least 0.70 eV, so it is more than one step, and only one of its tops was climbed.", "HSE06": 0.44, "HISS": 0.55, "LC-ωPBE": 0.54, "r²SCAN": 0.49, "r²SCAN+rVV10": 0.51, "RPBE": 0.36}, {"member": "H₂", "note": "In HSE06 and r²SCAN the H that is given off ends bonded to Hf134, and not as a free atom. In r²SCAN another route's end, with the products placed otherwise, lies 0.87 eV under this one's, so the barrier from there is that much higher.", "HSE06": 0.07, "HISS": 0.11, "LC-ωPBE": 0.15, "r²SCAN": 0.05, "r²SCAN+rVV10": 0.05, "RPBE": 0.03}, {"member": "H₂O", "note": "In HSE06 and r²SCAN the H that is given off ends bonded to Si89, and not as a free atom. In HSE06 and r²SCAN the program warned that an end may lie above its minimum, which would make the barrier from it too low. In HSE06 the path passes a well of at least 0.31 eV, so it is more than one step, and only one of its tops was climbed. In HSE06 the path dips at least 0.31 eV under its start on that side of the top, so the barrier from that dip is higher. In HSE06 the path dips at least 0.06 eV under its end on that side of the top, so the barrier from that dip is higher. In r²SCAN the path passes a well of at least 0.46 eV, so it is more than one step, and only one of its tops was climbed. In r²SCAN the path dips at least 0.27 eV under its start on that side of the top, so the barrier from that dip is higher. In r²SCAN the path dips at least 0.46 eV under its end on that side of the top, so the barrier from that dip is higher. In r²SCAN another route's start, with the reactants placed otherwise, lies 0.89 eV under this one's, so the barrier from there is that much higher. In r²SCAN another route's end, with the products placed otherwise, lies 0.25 eV under this one's, so the barrier from there is that much higher.", "HISS": 0.7, "RPBE": 0.42}, {"member": "H₂S", "note": "In HSE06 and r²SCAN the H that is given off ends bonded to Si90, and not as a free atom. In HSE06 and r²SCAN the program warned that an end may lie above its minimum, which would make the barrier from it too low. In HSE06 the path passes a well of at least 0.42 eV, so it is more than one step, and only one of its tops was climbed. In HSE06 the path dips at least 0.27 eV under its start on that side of the top, so the barrier from that dip is higher. In r²SCAN the path passes a well of at least 0.44 eV, so it is more than one step, and only one of its tops was climbed. In r²SCAN the path dips at least 0.33 eV under its start on that side of the top, so the barrier from that dip is higher.", "HSE06": 0.37, "HISS": 0.39, "LC-ωPBE": 0.43, "r²SCAN": 0.37, "r²SCAN+rVV10": 0.37, "RPBE": 0.33}]}, {"quantity": "the reaction energy, in eV", "methods_and_checks": ["Plane-wave PAW DFT, with waves that fade out about a cutoff of 510 eV and end at 561, the one k-point (¼, ¼, ¼) and 0.01 eV of Gaussian smearing. A learned potential proposed each route, and r²SCAN and HSE06 each relaxed its ends and its elastic band, unless a member's note says otherwise. The other hybrids are single points on HSE06's path, and the other functionals on r²SCAN's. Each member has its own lowest route, so the partner atoms can differ, as well as what the series changes. A route has a start and an end. Each is this route's own local minimum, with the reactants or the products side by side, and their lowest form can lie well under it. A site alone was relaxed once from the clean stack's structure, with no search for lower forms. Against 10 measured activation energies of H₂'s reaction with dangling bonds and of the H's loss, with zero-point terms, HSE06 was 0.35 eV off on average (16% of their size). That missed our marks, but beat predicting no change between like cases. The others' mean misses were: HISS 0.36 eV (17%), r²SCAN 0.39 eV (18%). At the Si and Ge of a channel, its barriers counted from H₂ in the gas were on average 0.33 eV too low (21%), and its energies to free an H atom 0.48 eV too high (18%). Some of the measured barriers count from H₂ dissolved in the oxide, which could move that first error by 0.1 eV (6%) either way. Those are all in Si, SiGe, SiC or SiO₂, and no other material's, passivant's or step's energy was checked."], "members": [{"member": "HF", "note": "In HSE06 and r²SCAN the H that is given off ends bonded to Hf134, and not as a free atom. In HSE06 the path from the end has to climb at least 0.75 eV out of a well past the top, which is more than its barrier. So no rate is given that way. In HSE06 the path passes a well of at least 0.75 eV, so it is more than one step, and only one of its tops was climbed. In r²SCAN the path from the end has to climb at least 0.70 eV out of a well past the top, which is more than its barrier. So no rate is given that way. In r²SCAN the path passes a well of at least 0.70 eV, so it is more than one step, and only one of its tops was climbed.", "HSE06": 0.81, "HISS": 0.76, "LC-ωPBE": 0.69, "r²SCAN": 0.75, "RPBE": 0.85}, {"member": "H₂", "note": "In HSE06 and r²SCAN the H that is given off ends bonded to Hf134, and not as a free atom. In r²SCAN another route's end, with the products placed otherwise, lies 0.87 eV under this one's, so the barrier from there is that much higher.", "HSE06": 1.0, "LC-ωPBE": 0.88, "r²SCAN": 0.99, "r²SCAN+rVV10": 0.98, "RPBE": 1.08}, {"member": "H₂O", "note": "In HSE06 and r²SCAN the H that is given off ends bonded to Si89, and not as a free atom. In HSE06 and r²SCAN the program warned that an end may lie above its minimum, which would make the barrier from it too low. In HSE06 the path passes a well of at least 0.31 eV, so it is more than one step, and only one of its tops was climbed. In HSE06 the path dips at least 0.31 eV under its start on that side of the top, so the barrier from that dip is higher. In HSE06 the path dips at least 0.06 eV under its end on that side of the top, so the barrier from that dip is higher. In r²SCAN the path passes a well of at least 0.46 eV, so it is more than one step, and only one of its tops was climbed. In r²SCAN the path dips at least 0.27 eV under its start on that side of the top, so the barrier from that dip is higher. In r²SCAN the path dips at least 0.46 eV under its end on that side of the top, so the barrier from that dip is higher. In r²SCAN another route's start, with the reactants placed otherwise, lies 0.89 eV under this one's, so the barrier from there is that much higher. In r²SCAN another route's end, with the products placed otherwise, lies 0.25 eV under this one's, so the barrier from there is that much higher.", "HSE06": 0.16, "HISS": 0.22, "LC-ωPBE": 0.25, "r²SCAN": 0.09, "r²SCAN+rVV10": 0.11, "RPBE": 0.04}, {"member": "H₂S", "note": "In HSE06 and r²SCAN the H that is given off ends bonded to Si90, and not as a free atom. In HSE06 and r²SCAN the program warned that an end may lie above its minimum, which would make the barrier from it too low. In HSE06 the path passes a well of at least 0.42 eV, so it is more than one step, and only one of its tops was climbed. In HSE06 the path dips at least 0.27 eV under its start on that side of the top, so the barrier from that dip is higher. In r²SCAN the path passes a well of at least 0.44 eV, so it is more than one step, and only one of its tops was climbed. In r²SCAN the path dips at least 0.33 eV under its start on that side of the top, so the barrier from that dip is higher.", "HSE06": 0.29, "HISS": 0.38, "LC-ωPBE": 0.41, "r²SCAN": 0.2, "r²SCAN+rVV10": 0.2, "RPBE": 0.12}]}, {"quantity": "the top's height over the separated reactants, with the site neutral, any molecule in the gas and any carrier at the band edge of Si, in eV", "methods_and_checks": ["Plane-wave PAW DFT, with waves that fade out about a cutoff of 510 eV and end at 561, the one k-point (¼, ¼, ¼) and 0.01 eV of Gaussian smearing. A learned potential proposed each route, and r²SCAN and HSE06 each relaxed its ends and its elastic band, unless a member's note says otherwise. The other hybrids are single points on HSE06's path, and the other functionals on r²SCAN's. Each member has its own lowest route, so the partner atoms can differ, as well as what the series changes. A route has a start and an end. Each is this route's own local minimum, with the reactants or the products side by side, and their lowest form can lie well under it. A site alone was relaxed once from the clean stack's structure, with no search for lower forms. Against 10 measured activation energies of H₂'s reaction with dangling bonds and of the H's loss, with zero-point terms, HSE06 was 0.35 eV off on average (16% of their size). That missed our marks, but beat predicting no change between like cases. The others' mean misses were: HISS 0.36 eV (17%), r²SCAN 0.39 eV (18%). At the Si and Ge of a channel, its barriers counted from H₂ in the gas were on average 0.33 eV too low (21%), and its energies to free an H atom 0.48 eV too high (18%). Some of the measured barriers count from H₂ dissolved in the oxide, which could move that first error by 0.1 eV (6%) either way. Those are all in Si, SiGe, SiC or SiO₂, and no other material's, passivant's or step's energy was checked."], "members": [{"member": "HF", "note": "In HSE06 and r²SCAN the H that is given off ends bonded to Hf134, and not as a free atom. In HSE06 the path from the end has to climb at least 0.75 eV out of a well past the top, which is more than its barrier. So no rate is given that way. In HSE06 the path passes a well of at least 0.75 eV, so it is more than one step, and only one of its tops was climbed. In r²SCAN the path from the end has to climb at least 0.70 eV out of a well past the top, which is more than its barrier. So no rate is given that way. In r²SCAN the path passes a well of at least 0.70 eV, so it is more than one step, and only one of its tops was climbed.", "HSE06": 0.95, "HISS": 0.95, "LC-ωPBE": 0.9, "r²SCAN": 0.72, "RPBE": 1.26}, {"member": "H₂", "note": "In HSE06 and r²SCAN the H that is given off ends bonded to Hf134, and not as a free atom. In r²SCAN another route's end, with the products placed otherwise, lies 0.87 eV under this one's, so the barrier from there is that much higher.", "HSE06": 1.21, "HISS": 1.19, "LC-ωPBE": 1.17, "r²SCAN": 1.11, "r²SCAN+rVV10": 1.0, "RPBE": 1.5}, {"member": "H₂O", "note": "In HSE06 and r²SCAN the H that is given off ends bonded to Si89, and not as a free atom. In HSE06 and r²SCAN the program warned that an end may lie above its minimum, which would make the barrier from it too low. In HSE06 the path passes a well of at least 0.31 eV, so it is more than one step, and only one of its tops was climbed. In HSE06 the path dips at least 0.31 eV under its start on that side of the top, so the barrier from that dip is higher. In HSE06 the path dips at least 0.06 eV under its end on that side of the top, so the barrier from that dip is higher. In r²SCAN the path passes a well of at least 0.46 eV, so it is more than one step, and only one of its tops was climbed. In r²SCAN the path dips at least 0.27 eV under its start on that side of the top, so the barrier from that dip is higher. In r²SCAN the path dips at least 0.46 eV under its end on that side of the top, so the barrier from that dip is higher. In r²SCAN another route's start, with the reactants placed otherwise, lies 0.89 eV under this one's, so the barrier from there is that much higher. In r²SCAN another route's end, with the products placed otherwise, lies 0.25 eV under this one's, so the barrier from there is that much higher.", "HSE06": 0.79, "HISS": 0.91, "LC-ωPBE": 1.05, "r²SCAN": 0.54, "r²SCAN+rVV10": 0.34, "RPBE": 1.03}, {"member": "H₂S", "note": "In HSE06 and r²SCAN the H that is given off ends bonded to Si90, and not as a free atom. In HSE06 and r²SCAN the program warned that an end may lie above its minimum, which would make the barrier from it too low. In HSE06 the path passes a well of at least 0.42 eV, so it is more than one step, and only one of its tops was climbed. In HSE06 the path dips at least 0.27 eV under its start on that side of the top, so the barrier from that dip is higher. In r²SCAN the path passes a well of at least 0.44 eV, so it is more than one step, and only one of its tops was climbed. In r²SCAN the path dips at least 0.33 eV under its start on that side of the top, so the barrier from that dip is higher."}]}, {"quantity": "the reaction energy between the separated reactants and products, in eV", "methods_and_checks": ["Plane-wave PAW DFT, with waves that fade out about a cutoff of 510 eV and end at 561, the one k-point (¼, ¼, ¼) and 0.01 eV of Gaussian smearing. A learned potential proposed each route, and r²SCAN and HSE06 each relaxed its ends and its elastic band, unless a member's note says otherwise. The other hybrids are single points on HSE06's path, and the other functionals on r²SCAN's. Each member has its own lowest route, so the partner atoms can differ, as well as what the series changes. A route has a start and an end. Each is this route's own local minimum, with the reactants or the products side by side, and their lowest form can lie well under it. A site alone was relaxed once from the clean stack's structure, with no search for lower forms. Against 10 measured activation energies of H₂'s reaction with dangling bonds and of the H's loss, with zero-point terms, HSE06 was 0.35 eV off on average (16% of their size). That missed our marks, but beat predicting no change between like cases. The others' mean misses were: HISS 0.36 eV (17%), r²SCAN 0.39 eV (18%). At the Si and Ge of a channel, its barriers counted from H₂ in the gas were on average 0.33 eV too low (21%), and its energies to free an H atom 0.48 eV too high (18%). Some of the measured barriers count from H₂ dissolved in the oxide, which could move that first error by 0.1 eV (6%) either way. Those are all in Si, SiGe, SiC or SiO₂, and no other material's, passivant's or step's energy was checked."], "members": [{"member": "HF", "note": "In HSE06 and r²SCAN the H that is given off ends bonded to Hf134, and not as a free atom. In HSE06 the path from the end has to climb at least 0.75 eV out of a well past the top, which is more than its barrier. So no rate is given that way. In HSE06 the path passes a well of at least 0.75 eV, so it is more than one step, and only one of its tops was climbed. In r²SCAN the path from the end has to climb at least 0.70 eV out of a well past the top, which is more than its barrier. So no rate is given that way. In r²SCAN the path passes a well of at least 0.70 eV, so it is more than one step, and only one of its tops was climbed.", "HSE06": 0.48, "HISS": 0.36, "LC-ωPBE": 0.3, "r²SCAN": 0.41, "r²SCAN+rVV10": 0.34, "RPBE": 0.76}, {"member": "H₂", "note": "In HSE06 and r²SCAN the H that is given off ends bonded to Hf134, and not as a free atom. In r²SCAN another route's end, with the products placed otherwise, lies 0.87 eV under this one's, so the barrier from there is that much higher.", "HSE06": 1.11, "HISS": 1.04, "LC-ωPBE": 0.98, "r²SCAN": 1.24, "r²SCAN+rVV10": 1.21, "RPBE": 1.34}], "agreement": {"margin": 0.05, "all methods": {"on_each_member's_sign": {"agree": 2, "disagree": 0}, "on_each_pair's_order": {"agree": 1, "disagree": 0}}, "HISS against HSE06": {"on_each_member's_sign": {"agree": 2, "disagree": 0}, "on_each_pair's_order": {"agree": 1, "disagree": 0}, "mean_difference": -0.095, "mean_absolute_difference_as_percent_of_the_mean_size": 11.9, "mean_absolute_difference_in_changes_between_members_as_percent_of_their_mean_size": 7.9}, "LC-ωPBE against HSE06": {"on_each_member's_sign": {"agree": 2, "disagree": 0}, "on_each_pair's_order": {"agree": 1, "disagree": 0}, "mean_difference": -0.155, "mean_absolute_difference_as_percent_of_the_mean_size": 19.5, "mean_absolute_difference_in_changes_between_members_as_percent_of_their_mean_size": 7.9}, "r²SCAN against HSE06": {"on_each_member's_sign": {"agree": 2, "disagree": 0}, "on_each_pair's_order": {"agree": 1, "disagree": 0}, "mean_difference": 0.03, "mean_absolute_difference_as_percent_of_the_mean_size": 12.6, "mean_absolute_difference_in_changes_between_members_as_percent_of_their_mean_size": 31.7}, "r²SCAN+rVV10 against HSE06": {"on_each_member's_sign": {"agree": 2, "disagree": 0}, "on_each_pair's_order": {"agree": 1, "disagree": 0}, "mean_difference": -0.02, "mean_absolute_difference_as_percent_of_the_mean_size": 15.1, "mean_absolute_difference_in_changes_between_members_as_percent_of_their_mean_size": 38.1}, "RPBE against HSE06": {"on_each_member's_sign": {"agree": 2, "disagree": 0}, "on_each_pair's_order": {"agree": 1, "disagree": 0}, "mean_difference": 0.255, "mean_absolute_difference_as_percent_of_the_mean_size": 32.1, "mean_absolute_difference_in_changes_between_members_as_percent_of_their_mean_size": 7.9}}}]}